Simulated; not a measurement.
{"formula": "Mg3CdSe4", "space_group": "P-43m", "property": "dielectric response", "method": {"name": "r²SCAN perturbation theory for the field, and r²SCAN+rVV10 finite displacements for the vibrations, at 0 K", "program": "dft", "known_error": "In our tests against measurements, in r²SCAN, electronic permittivities of main-group and closed-shell compounds were typically 4% too high (65 crystals), and static ones under 20 were 4% off (85, mostly measured at room temperature)."}, "notes": ["The indices and the reflectance, at normal incidence, hold well below the gap and above the vibrations, and the polarisability is by Clausius and Mossotti's relation.", "Tensors have x along a and y in the plane of a and b, and a Born tensor is that of the atom at its site's listed position, with a row for each direction of the field.", "The listed frequencies are harmonic, at Γ and transverse, with each degenerate set given once. Stability away from Γ wasn't calculated.", "The static permittivity is for a cell that keeps its shape, so it leaves out any part from a piezoelectric strain.", "The remaining notes are on the crystal's structure and ground state.", "The gap in r²SCAN+rVV10 is typically 20 to 30% too narrow, by our tests."], "structure": {"cell": {"a": 5.97}, "sites": [["Mg", "3c", 0, 0.5, 0.5], ["Cd", "1a", 0, 0, 0], ["Se", "4e", 0.2556, 0.2556, 0.2556]], "relaxed_in": "r²SCAN+rVV10", "starting_structure": "a calculated one, made by putting other elements into a structure from the Materials Project or the Crystallography Open Database and relaxing it with the learned potential PET-OMat"}, "values": {"static_permittivity": 7.28, "electronic_permittivity": 4.69, "ionic_permittivity": 2.59, "refractive_index": 2.17, "principal_refractive_indices": [2.166, 2.166, 2.166], "birefringence": 0.0, "reflectance_below_the_gap": 0.136, "electronic_polarisability_Å3_per_formula_unit": 28.0, "static_permittivity_tensor": [[7.28, 0, 0], [0, 7.28, 0], [0, 0, 7.28]], "electronic_permittivity_tensor": [[4.69, 0, 0], [0, 4.69, 0], [0, 0, 4.69]], "born_charges_e": [{"site": "Mg", "mean": 1.9, "tensor": [[1.77, 0, 0], [0, 1.97, 0], [0, 0, 1.97]]}, {"site": "Cd", "mean": 2.1}, {"site": "Se", "mean": -1.95, "tensor": [[-1.95, -0.06, -0.06], [-0.06, -1.95, -0.06], [-0.06, -0.06, -1.95]]}], "infrared_active_frequencies_cm-1": [58, 175, 279, 305], "permittivity_that_each_adds": [0.14, 0.73, 1.6, 0.11], "other_optical_frequencies_cm-1": [82, 172, 176, 267], "highest_polar_longitudinal_frequency_cm-1": 333}, "ground_state": {"method": "r²SCAN+rVV10", "program": "dft", "energy_above_hull_meV_per_atom": 19, "magnetic_order": "none"}, "notes_on_the_results": {"notes": ["Of the 2.59 that the ions add to the mean permittivity, 1.60 comes from the vibration at 279 cm⁻¹ (kinetic energy 76% Mg and 24% Se) and 0.73 from that at 175 cm⁻¹ (61% Se and 38% Cd). The lowest vibration that adds 0.1 or more is at 58 cm⁻¹ (49% Se, 39% Cd and 12% Mg), and adds 0.14. The polar vibrations' mean frequency, weighted by what each adds and taken over inverse squares, is 171 cm⁻¹.", "The lowest optical vibration's kinetic energy is 49% Se, 39% Cd and 12% Mg, and the highest one's 96% Mg."]}, "run_times": {"this_property": ["r²SCAN+rVV10 finite-difference Γ-point phonons with their ground state (8 atoms, 5×5×5 k-mesh): 26 s on 16 vCPUs (AMD EPYC).", "r²SCAN DFPT permittivity and Born charges with their ground state (8 atoms, 5×5×5 k-mesh, further k-points of its own for the field's response): 26 s on 4 vCPUs (Intel Xeon 6975P-C).", "Together these used 8.7 vCPU-minutes."]}}